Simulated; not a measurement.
{"formula": "ScAsO4", "space_group": "I4_1/amd", "property": "refractive index and optical absorption", "method": {"name": "r²SCAN by independent particles, moved to HSE06's gap, without excitons, local fields, phonons or spin–orbit coupling", "program": "dft", "known_error": "In our tests on 54 crystals with direct gaps over 1.2 eV, it missed the refractive index measured below the gap by 3% on average, while Abbe numbers were about a quarter too high, and absorption near the edge was often only half the measured."}, "notes": ["Local fields, which are strong in a molecule or a molecular ion, would lower the index most along its bonds, and can halve the birefringence.", "The remaining notes are on the crystal's structure and ground state.", "The gap in r²SCAN is typically 20 to 30% too narrow, by our tests."], "values": {"refractive_index_at_long_wavelengths": 1.89, "electronic_permittivity": 3.57, "refractive_index_at_589_nm": 1.92, "refractive_index_at_589_nm_by_polarisation": {"across c": 1.88, "along c": 2.0}, "birefringence_at_long_wavelengths": 0.118, "birefringence_at_589_nm": 0.124, "abbe_number": 46, "onset_of_direct_absorption_at_1_per_μm_eV": 6.42, "onset_above_band_gap_eV": 0.42, "onset_of_direct_absorption_at_10_per_μm_eV": 6.99, "direct_absorption_at_589_nm_per_μm": 0, "efficiency_of_an_ideal_solar_cell_0.5_μm_thick_by_direct_absorption_percent": 0.0}, "structure": {"origin_choice": 2, "cell": {"a": 6.726, "c": 6.119}, "sites": [["Sc", "4a", 0, 0.75, 0.125], ["As", "4b", 0, 0.25, 0.375], ["O", "16h", 0, 0.0632, 0.1917]], "relaxed_in": "r²SCAN", "starting_structure": "a calculated one from the Materials Project"}, "ground_state": {"method": "r²SCAN", "program": "dft", "energy_above_hull_meV_per_atom": 0, "magnetic_order": "none"}, "notes_on_the_results": {"notes": ["Every transition is moved up by 1.30 eV, which makes the least direct gap 6.00 eV, as in HSE06. That is also its band gap.", "The transition across r²SCAN's least direct gap, at Γ, is forbidden or nearly so: its Kane energy 2|p|²/m is under 0.01 eV. The first transition at that point whose mean Kane energy is 1 eV or more lies 0.40 eV higher.", "Direct absorption that is under 1 per μm, but can still matter in a thick piece, begins at the least direct gap of 6.00 eV.", "The polarisations' onsets lie close together: their spread, from where one reaches 1 per μm to where all do, is 0.05 eV.", "Up to 13 eV, the mean ε₂, smoothed, has peaks of 5.8 at 7.7 eV, 6.4 at 8.7 eV and 3.3 at 11.8 eV.", "The onsets share the error of HSE06's gap. In our tests on crystals other than halides to which it gave 4 to 6 eV, HSE06 missed 14 measured band gaps by 0.4 eV on average, nearly always too narrow, and 28 edges of absorption by as much, either way."]}, "run_times": {"this_property": ["HSE06 single point with band energies (12 atoms, 32 k-points, bands at 1 k-point): 12 s on 16 vCPUs (AMD EPYC).", "r²SCAN single point with independent-particle optics, 2 runs (12 atoms, 5×5×5 k-mesh): 6 s (1 k-point for the optics, 32 empty bands) and 89 s (43 empty bands) on 4 vCPUs.", "Together these used 9.5 vCPU-minutes."]}}